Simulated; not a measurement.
{"formula": "Fr2PoBr2Cl4", "space_group": "I4/mmm", "property": "spin–orbit splittings at the band edges", "method": {"name": "r²SCAN with spin–orbit coupling", "program": "dft", "known_error": "In our tests on 11 semiconductors with no atom heavier than tellurium, r²SCAN's split-off energies were typically 5% under the measured ones (in Carrier and Wei, arXiv:cond-mat/0403409), while its gaps are usually too narrow, and its spin splittings have had only one test against measurement (Sakano et al., arXiv:1205.3005)."}, "notes": ["The bands, and so the gap, were made self-consistent with spin–orbit coupling, with no atom moved.", "The crystal has an inversion, which with time reversal keeps every level twofold, so no band's spins are split.", "Coordinates of k are in the reciprocal axes of the conventional cell.", "The remaining notes are on the crystal's structure and ground state.", "Nearly all the compounds of Fr and Po from which the hull is built are copies of like elements' compounds, so a missing competing phase is likelier than usual.", "Without spin–orbit coupling, the gap in r²SCAN+rVV10 of a compound of Pb, Bi or Po can be far wider than the real one, as it is in PbTe and Bi₂Te₃.", "With spin–orbit coupling a gap in r²SCAN+rVV10 is usually too narrow, so it needn't be nearer the real one than the gap without."], "structure": {"cell": {"a": 7.667, "c": 10.544}, "sites": [["Fr", "4d", 0, 0.5, 0.25], ["Po", "2a", 0, 0, 0], ["Br", "4e", 0, 0, 0.262], ["Cl", "8h", 0.2411, 0.2411, 0]], "relaxed_in": "r²SCAN+rVV10", "starting_structure": "a guess, made by putting other elements into another crystal's structure, with its cell estimated from like compounds, by learned potentials and a fit to DFT's volumes"}, "values": {"r²SCAN_gap_without_the_coupling_eV": 3.11, "r²SCAN_gap_with_the_coupling_eV": 2.17, "valence_top_at": "zone-boundary point k = (0, 0, 1)", "conduction_bottom_at": "Γ", "valence_spin_splitting_meV": 0, "valence_spin_splitting_coefficient_α_eV_Å": 0, "conduction_spin_splitting_meV": 0, "conduction_spin_splitting_coefficient_α_eV_Å": 0}, "ground_state": {"method": "r²SCAN+rVV10", "program": "dft", "energy_above_hull_meV_per_atom": 3, "magnetic_order": "none"}, "notes_on_the_results": {"notes": ["Without the coupling, the conduction edge at the zone-boundary point k = (0.5, 0, 0.5) has three levels within 1.05 eV. With it, the second pair of levels there lies 1.87 eV higher than the first, and the third 2.46 eV higher. The closest fit to one threefold level has a split-off energy of 1.97 eV. That doesn't count as a value, since levels so far apart may be unrelated, and fit by chance.", "Without the coupling, the valence edge isn't a threefold level that lies clear of the other bands, so it gets no split-off energy."]}, "run_times": {"this_property": ["r²SCAN single point, 2 runs (9 atoms): 5 s (3×3×3 k-mesh) and 19 s (5×5×5 k-mesh) on 4 vCPUs (Intel Xeon).", "r²SCAN single point with band energies, 2 runs (9 atoms, 3×3×3 k-mesh): 10 s (bands at 19 k-points) and 21 s (bands at 39 k-points) on 4 vCPUs (Intel Xeon).", "r²SCAN+SOC single point with band energies (9 atoms, 3×3×3 k-mesh, with a search for the band edges over many further k-points): 2.1 min on 16 vCPUs (Intel Xeon).", "Together these used 37 vCPU-minutes."]}}